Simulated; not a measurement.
{"formula": "Ca2Rh5ZnB2", "space_group": "P4/mbm", "property": "plasma frequency and Fermi velocity", "method": {"name": "r²SCAN", "program": "The DFT code and BoltzTraP2 26.3.1", "known_error": "In our tests on 28 metals, its plasma frequencies missed the measured ones by 13% in the median and were mostly too high, most of all in the magnets Fe and FeSn, at 1.7 and 2.6 times the measured."}, "notes": ["BoltzTraP2 interpolated the bands from 540 irreducible k-points. The sums over the Fermi surface are at 300 K, without spin–orbit coupling. The plasma frequency is Drude's, unscreened. All electrons are taken to have one mean free path λ, which isn't calculated. Correlations that make electrons heavier are left out."], "structure": {"cell": {"a": 9.634, "c": 2.981}, "sites": [["Ca", "4g", 0.1765, 0.6765, 0], ["Rh", "2c", 0, 0.5, 0.5], ["Rh", "8j", 0.0692, 0.2207, 0.5], ["Zn", "2a", 0, 0, 0], ["B", "4g", 0.3755, 0.8755, 0]], "relaxed_in": "r²SCAN", "starting_structure": "a calculated one from the Alexandria database"}, "values": {"plasma_frequency_eV": 4.17, "rms_fermi_velocity_1e5_m_per_s": 5.36, "resistivity_times_mean_free_path_1e-16_ohm_m2": 15.8, "lowest_plasma_frequency_eV": 3.03, "highest_plasma_frequency_eV": 5.82, "resistivity_times_mean_free_path_along_best_axis_1e-16_ohm_m2": 8.25, "resistivity_times_mean_free_path_along_worst_axis_1e-16_ohm_m2": 29.2}, "ground_state": {"method": "r²SCAN", "program": "dft", "energy_above_hull_meV_per_atom": 13, "magnetic_order": "none"}, "notes_on_the_results": {"notes": ["The plasma frequency is 3.03 eV in the ab plane and 5.82 along c, with a root mean square of 4.17. On their own k-mesh, these sums have 0.32 states per eV and atom at the Fermi level.", "The resistivity times λ is 29.2 × 10⁻¹⁶ Ω m² in the ab plane and 8.25 along c, with a harmonic mean of 15.8."]}, "run_times": {"this_property": ["r²SCAN single point with band energies, 7 runs (20 atoms, 144 k-points): from 18 s (bands at 42 k-points) to 77 s (bands at 320 k-points) on 16 vCPUs (Intel Xeon), summing to 4.9 min.", "BoltzTraP2, band interpolation and Boltzmann transport, 4 runs (20 atoms, 13 bands): from 3 s (42 irreducible k-points) to 5 s (540 irreducible k-points) on 4 vCPUs (AMD EPYC), summing to 15 s.", "Together these used 79 vCPU-minutes."]}}